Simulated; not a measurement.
{"formula": "La4B6O15", "space_group": "C2/c", "property": "refractive index and optical absorption", "method": {"name": "r²SCAN by independent particles, moved to HSE06's gap, without excitons, local fields, phonons or spin–orbit coupling", "program": "dft", "known_error": "In our tests on 54 crystals with direct gaps over 1.2 eV, it missed the refractive index measured below the gap by 3% on average, while Abbe numbers were about a quarter too high, and absorption near the edge was often only half the measured."}, "notes": ["r²SCAN misplaces the f levels of La, so the transitions from or to them are unreliable.", "The onsets share the error of HSE06's gap. In our tests on 19 crystals other than halides to which it gave over 6 eV, HSE06 missed the measured gap, mostly an edge of absorption, by 0.65 eV on average, and was usually too narrow.", "Coordinates of k are in the reciprocal axes of the conventional cell.", "The remaining notes are on the crystal's structure and ground state.", "The gap in r²SCAN is typically 20 to 30% too narrow, by our tests."], "values": {"refractive_index_at_long_wavelengths": 1.84, "electronic_permittivity": 3.38, "refractive_index_at_589_nm": 1.86, "refractive_index_at_589_nm_by_polarisation": {"along b": 1.84, "nearly perpendicular to the ab plane": 1.86, "at 7° from a": 1.87}, "birefringence_at_long_wavelengths": 0.029, "birefringence_at_589_nm": 0.031, "abbe_number": 62, "onset_of_direct_absorption_at_1_per_μm_eV": 6.75, "onset_above_band_gap_eV": 0.23, "onset_of_direct_absorption_at_10_per_μm_eV": 7.01, "direct_absorption_at_589_nm_per_μm": 0, "efficiency_of_an_ideal_solar_cell_0.5_μm_thick_by_direct_absorption_percent": 0.0}, "structure": {"cell": {"a": 12.182, "b": 4.486, "c": 19.777, "beta": 97.54}, "sites": [["La", "8f", 0.1216, 0.2101, 0.0935], ["La", "8f", 0.1416, 0.2121, 0.3035], ["B", "8f", 0.06, 0.282, 0.6943], ["B", "8f", 0.1051, 0.2899, 0.9107], ["B", "8f", 0.1735, 0.1996, 0.4726], ["O", "4e", 0, 0.8452, 0.25], ["O", "8f", 0.0023, 0.1833, 0.6253], ["O", "8f", 0.0585, 0.3985, 0.1955], ["O", "8f", 0.0931, 0.3918, 0.4326], ["O", "8f", 0.1303, 0.1025, 0.972], ["O", "8f", 0.1698, 0.1508, 0.7012], ["O", "8f", 0.1873, 0.2702, 0.8642], ["O", "8f", 0.2091, 0.2864, 0.5461]], "relaxed_in": "r²SCAN", "starting_structure": "a calculated one from the Materials Project"}, "ground_state": {"method": "r²SCAN", "program": "dft", "energy_above_hull_meV_per_atom": 23, "magnetic_order": "none"}, "notes_on_the_results": {"notes": ["Every transition is moved up by 1.37 eV, which makes the least direct gap 6.72 eV, as in HSE06. The band gap in HSE06 is 6.53 eV, and without phonons nothing is absorbed between the two.", "The transition across r²SCAN's least direct gap, at the zone-boundary point k = (0.5, 0.5, 0), is weak: its Kane energy 2|p|²/m is 0.06 eV, as a mean over polarisations. Several states lie at each end, and the Kane energy is summed over those at one end. The first transition at that point whose mean Kane energy is 1 eV or more lies 1.37 eV higher.", "The polarisations' onsets lie close together: their spread, from where one reaches 1 per μm to where all do, is 0.03 eV.", "Up to 14 eV, the mean ε₂, smoothed by 0.1 eV, has a peak of 4.3 at 11.1 eV."]}, "run_times": {"this_property": ["HSE06 single point with band energies (50 atoms, 12 k-points, bands at 3 k-points): 51 s on 16 vCPUs (AMD EPYC).", "r²SCAN single point with independent-particle optics (50 atoms, 40 k-points, 20-point k-mesh for the optics, 374 bands, k·p interpolation between the k-points): 33 s on 16 vCPUs (AMD EPYC).", "r²SCAN single point with independent-particle optics (50 atoms, 40 k-points, 1 k-point for the optics, 180 empty bands): 60 s on 16 vCPUs (Intel Xeon).", "Together these used 38 vCPU-minutes."]}}